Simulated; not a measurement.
{"title": "PCl₃(g) → PCl₂* + Cl*, at whichever two nearby dimer atoms give the lowest path (bare Ge and bare Ge) on Ge(001)-2×1", "sort": "dissociative adsorption", "process": "epitaxy on Ge from the vapour, or its doping, pretreatment or contamination", "equation": "PCl₃(g) → PCl₂* + Cl*", "surface": "Ge(001)-2×1: rows of dimers, eight to a cell. It is clean. The site is whichever two nearby dimer atoms give the lowest path (Ge and Ge), which are bare. In the equation, * marks a group on the surface.", "molecules": ["phosphorus trichloride"], "series": [{"series": "dissociative adsorption, as the reaction changes (crystal: Ge; face: (001)-2×1; cover of the other sites: none; at whichever two nearby dimer atoms give the lowest path (bare Ge and bare Ge))", "what_changes": "the reaction", "here": "PCl₃(g) → PCl₂* + Cl*"}, {"series": "dissociative adsorption, as the crystal changes (reaction: PCl₃(g) → PCl₂* + Cl*; face: (001)-2×1; cover of the other sites: none; site: whichever two nearby dimer atoms give the lowest path)", "what_changes": "the crystal", "here": "Ge, at whichever two nearby dimer atoms give the lowest path (bare Ge and bare Ge)"}], "method": {"slab": "The slab has 7 atomic layers, and was built at the bulk's r²SCAN+rVV10 lattice constants. Its lowest two layers are held, as is the underside's ending of H. The top's reconstruction and cover were chosen, and weren't tested against others. For this record DFT relaxed all but the 64 held atoms of the slab's 144 (Ge₁₁₂H₃₂), in a periodic cell of 16.00 by 16.00 Å at 90° (2.56 nm²) that is 27.5 Å high.", "dft": "Plane-wave PAW DFT in our DFT code, with a cutoff of 510 eV (around which the plane waves fade out), the single k-point (0.25, 0.25), Gaussian smearing of 0.02 eV and a dipole correction. Each gas is one molecule in a box, at the same cutoff. Structures were converged on r²SCAN+rVV10's own forces, to 0.03 eV/Å unless a doubt says otherwise, by our optimiser, in which a learned potential only chooses the next point. Each energy is then a single point with a search for lower electronic states, magnetic ones included. The values in HSE06-D3(BJ), rev-vdW-DF2 and RPBE are such single points on r²SCAN+rVV10's structures, and not those methods' own minima or saddles. RPBE has no dispersion term, so can put a state that dispersion binds, as it does a large adsorbed molecule, far too high.", "search": "Paths were searched with the potential PET-MAD (PET-MAD-S 1.6, learned from r²SCAN without spin), with D3(BJ) added. From 10 choices of reacting atoms it relaxed 336 poses with the bonds half made, tried to climb from 49 of them to saddles, and drove the bonds from 30 other starts, and found 27 paths, repeats included. The choices were of these sorts: the two halves go to the two atoms of one dimer; the two halves go to neighbouring atoms of two dimers in one row; the two halves go to facing atoms of two dimer rows; the two halves go to opposite ends of two neighbouring dimers. 2 of the lowest paths were then tried in DFT. The record gives one that runs downhill from the gas if there is one, and otherwise the lowest, preferring those without side reactions. A lower path, or another reaction altogether, may exist. Any barrier between the gas and the path's start wasn't searched for in DFT.", "zero_point_terms": "They are harmonic, from the vibrations of 12 atoms at and around the reacting bonds, with all the others held. Each is for r²SCAN+rVV10's own states, and needn't suit a method whose value is between others.", "warnings": "The optimiser's points go through the program's interface for dynamics, which can warn of a trajectory's energy whenever the search jumps to an unrelated structure. A real change of electronic state at a given structure shows against its single point, and is then listed as a doubt."}, "known_errors": ["This sort of step missed our check against measurements. Against 3 measured activation energies of hydrides' and HCl's sticking on Si(001) and Ge(001), with zero-point terms added and the lowest of our mechanisms for each, r²SCAN+rVV10 was off by 0.33 eV on average (98% of their mean size), and too low in each. On the same structures the error was 0.26 eV (77%) in HSE06-D3(BJ), 0.21 eV (62%) in rev-vdW-DF2, 0.19 eV (57%) in RPBE. An apparent activation energy of sticking is only a rough measure of the saddle's energy from the gas.", "In 94 random steps of this kind, a second search with two to four times the tries found a path more than 0.1 eV lower, or one with no barrier, in 6, where barriers averaged 1.0 eV. Six slower ones hadn't ended, and neither search can find a mechanism that wasn't among its routes.", "On our structures, mostly of non-metals, VASP's single points repeated 133 of r²SCAN+rVV10's barriers to 0.008 eV on average (1% of their mean size), and 159 reaction energies to 0.012 eV (1%). A finer k-mesh moved such values by under 0.01 eV on average (under 1%), and by 0.17 eV at most.", "Energies are electronic ones, extrapolated to no smearing, with no zero-point, thermal or entropy terms and no spin–orbit coupling. They hold for this slab and coverage, and the slab's size wasn't varied for this case."], "reacting_bonds": {"site_and_mechanism": "the two halves go to facing atoms of two dimer rows", "bonds_to_form": ["P145–Ge10", "Cl146–Ge11"], "bonds_to_break": ["P145–Cl146"]}, "outcome": "No barrier was found along this path. DFT followed it downhill to the reacted state. It starts 0.25 eV below the reactants apart, with the gas's nearest atom 3.8 Å from one of the surface's. The gas can also stay whole, as the adsorbed complex, and the barrier from that is unknown.", "values": [{"quantity": "barrier from the path's start to its end", "definition": "No saddle was found, in r²SCAN+rVV10. The other methods didn't test that.", "eV": {"r²SCAN+rVV10": 0.0}}, {"quantity": "adsorption energy", "definition": "The energy of the adsorbed complex less that of the reactants apart. It's negative where the gas binds, before it reacts. Only places near the reacting sites were searched.", "eV": {"r²SCAN+rVV10": -0.94, "HSE06-D3(BJ)": -1.09, "rev-vdW-DF2": -0.71, "RPBE": 0.08}, "agreement": "The slab's 3 methods with dispersion agree on the sign, and span 0.38 eV, or 40% of r²SCAN+rVV10's value. RPBE, without dispersion, has the opposite sign to r²SCAN+rVV10.", "zero_point_term_to_add_eV": {"r²SCAN+rVV10": 0.03}}, {"quantity": "reaction energy", "definition": "The energy of the path's end less that of the reactants apart. It's negative where the step releases energy. The product is the minimum in which this path ends, and may not be the lowest.", "eV": {"r²SCAN+rVV10": -2.0, "HSE06-D3(BJ)": -2.11, "rev-vdW-DF2": -1.71, "RPBE": -0.96}, "agreement": "The slab's 3 methods with dispersion agree on the sign, and span 0.40 eV, or 20% of r²SCAN+rVV10's value. RPBE, without dispersion, has the same sign as r²SCAN+rVV10.", "zero_point_term_to_add_eV": {"r²SCAN+rVV10": 0.02}}, {"quantity": "reaction energy to the lowest product found", "definition": "The same equation's energy, to the lowest product of a separate search over sites and conformers, which a learned potential proposed and DFT relaxed. No path to that product was calculated. This case's series take this value. Its route or site, before it relaxed: the two halves go to opposite ends of two neighbouring dimers. In it Ge11 is bonded to P145, Ge27, Ge23 and Ge12; Ge16 is bonded to Cl146, Ge32, Ge28 and Ge15; P145 is bonded to Cl147, Cl148 and Ge11; Cl146 is bonded to Ge16. It's the lower of the two in r²SCAN+rVV10, but in RPBE the product of the plain reaction energy lies lower.", "eV": {"r²SCAN+rVV10": -2.07, "HSE06-D3(BJ)": -2.18, "rev-vdW-DF2": -1.76, "RPBE": -0.88}, "agreement": "The slab's 3 methods with dispersion agree on the sign, and span 0.42 eV, or 20% of r²SCAN+rVV10's value. RPBE, without dispersion, has the same sign as r²SCAN+rVV10."}], "notes": ["The first search's path had its top at -0.48 eV from the reactants apart in r²SCAN+rVV10, and a saddle at which none of the step's bonds was clearly changing. So the search was repeated from another seed. This record gives the second path. The first's last energy is -2.00 eV."], "states": {"about": "All of these are r²SCAN+rVV10's, unless a key names another method. An atom's number is its place in the cell, and a bonded neighbour is any atom within about 1.3 times the sum of the covalent radii, which at a saddle can be a mere contact. Energies count from the surface before the step, with any arriving gas far away. Bader's charges are left out where their basins were doubtful, and on a slab with covalent bonds between like atoms, where their signs can mislead. Löwdin's are on another scale, and are too positive by the electrons that their orbitals miss, as their mean shows. A slab's gap and edges are those of the whole thin slab at its k-points, surface states and underside included, so they aren't the material's own. Those points omit Γ, so they can overstate even the slab's gap, and serve only to compare states. Where a molecule has no bound empty level, its LUMO is a state of its box. The dipole is the whole cell's, and is positive where its positive end is on top.", "in_order": [{"state": "the surface before the step", "is": "a minimum", "bonded_neighbours_Å": {"Ge10": "Ge22 2.53, Ge9 2.53, Ge26 2.53", "Ge11": "Ge27 2.44, Ge23 2.44, Ge12 2.53"}, "loewdin_charges_e": {"Ge10": -0.09, "Ge11": 0.2, "mean of all atoms": 0.03}, "gap_eV": {"r²SCAN+rVV10": 0.72, "HSE06-D3(BJ)": 1.07}, "band_edges_from_the_vacuum_eV": {"r²SCAN+rVV10": {"highest_filled": -5.14, "lowest_empty": -4.41}, "HSE06-D3(BJ)": {"highest_filled": -5.23, "lowest_empty": -4.15}}, "dipole_e_Å": -0.1}, {"state": "the arriving gas", "is": "a molecule of PCl₃", "lengths_Å": {"P145–Cl146": 2.06}, "bonded_neighbours_Å": {"P145": "Cl146 2.06, Cl147 2.06, Cl148 2.06", "Cl146": "P145 2.06"}, "loewdin_charges_e": {"P145": 0.76, "Cl146": -0.16, "mean of all atoms": 0.07}, "homo_lumo_gap_eV": {"r²SCAN+rVV10": 5.21, "HSE06-D3(BJ)": 6.04}}, {"state": "the adsorbed complex", "is": "a minimum off the path, the lowest that was found with the gas whole, which may lie at another site", "energy_eV": -0.94, "lengths_Å": {"P145–Cl146": 2.02, "P145–Ge11": 2.39, "Cl147–Ge10": 3.27}, "bonded_neighbours_Å": {"Ge10": "Ge9 2.51, Ge26 2.52, Ge22 2.52", "Ge11": "P145 2.39, Ge27 2.49, Ge23 2.49, Ge12 2.57", "P145": "Cl148 2.02, Cl146 2.02, Cl147 2.03, Ge11 2.39", "Cl146": "P145 2.02", "Cl147": "P145 2.03"}, "loewdin_charges_e": {"Ge10": -0.12, "Ge11": 0.02, "P145": 0.95, "Cl146": -0.09, "Cl147": -0.09, "mean of all atoms": 0.03}, "gap_eV": {"r²SCAN+rVV10": 0.74, "HSE06-D3(BJ)": 1.09}, "dipole_e_Å": 0.19, "other_bonds_since_the_reactants": "Ge11–P145 formed"}, {"state": "the path's start", "is": "no minimum, but the point from which DFT's free relaxation began, as the potential's search placed it", "energy_eV": -0.25, "lengths_Å": {"P145–Ge10": 4.47, "Cl146–Ge11": 6.38, "P145–Cl146": 2.06}}, {"state": "the path's end", "is": "a minimum", "energy_eV": -2.0, "lengths_Å": {"P145–Ge10": 2.37, "Cl146–Ge11": 2.22, "P145–Cl146": 4.04}, "bonded_neighbours_Å": {"Ge10": "P145 2.37, Ge26 2.45, Ge22 2.45, Ge9 2.52", "Ge11": "Cl146 2.22, Ge27 2.47, Ge23 2.47, Ge12 2.60", "P145": "Cl147 2.08, Cl148 2.08, Ge10 2.37", "Cl146": "Ge11 2.22"}, "loewdin_charges_e": {"Ge10": 0.09, "Ge11": 0.28, "P145": 0.51, "Cl146": -0.3, "mean of all atoms": 0.03}, "gap_eV": {"r²SCAN+rVV10": 0.6, "HSE06-D3(BJ)": 0.92}, "dipole_e_Å": -0.42}]}, "structures": {"about": "Positions in Å of the reacting groups and the atoms that hold them, with the vacuum along +z. The slab is periodic in its plane, so two bonded atoms may be printed a cell apart. The minima and saddles are r²SCAN+rVV10's.", "the path's start": "Ge9 0.99 8.00 14.92; Ge10 3.39 8.00 15.75; Ge11 8.98 8.00 14.93; Ge12 11.38 8.00 15.76; Ge22 3.92 6.13 14.13; Ge23 8.09 5.87 14.13; Ge26 3.92 9.87 14.13; Ge27 8.09 10.12 14.13; P145 6.04 6.69 19.10; Cl146 7.01 5.48 20.44; Cl147 7.61 7.88 18.47; Cl148 5.09 7.99 20.38", "the path's end": "Ge9 0.75 8.00 14.92; Ge10 3.25 8.01 15.21; Ge11 8.81 8.00 15.28; Ge12 11.35 8.00 15.83; Ge22 3.97 5.98 14.04; Ge23 8.14 5.92 14.14; Ge26 3.98 10.03 14.04; Ge27 8.14 10.08 14.14; P145 3.68 7.99 17.54; Cl146 7.71 8.00 17.21; Cl147 2.59 9.71 17.94; Cl148 2.29 6.50 17.95"}, "run_times": ["relaxations with the learned potential PET-MAD and D3(BJ) (144 atoms): 27 s on 8 vCPUs (AMD EPYC).", "r²SCAN+rVV10 relaxation in our DFT code, with the learned potential PET-MAD choosing the steps, 17 runs (144 to 150 atoms): 70 to 1,282 s each on 16 vCPUs (AMD EPYC, Intel Xeon).", "r²SCAN+rVV10 single point in our DFT code, with a search for lower electronic states, 19 runs (144 to 148 atoms): 153 to 1,586 s each on 16 vCPUs (AMD EPYC, AMD EPYC 9755, Intel Xeon, Intel Xeon 6975P-C, Intel Xeon Platinum 8488C).", "search for the step's paths with the learned potential PET-MAD and D3(BJ), 2 runs (148 atoms): 4,276 to 6,029 s each on 16 vCPUs (AMD EPYC).", "r²SCAN+rVV10 relaxation of a molecule in our DFT code, with the learned potential PET-MAD choosing the steps (4 atoms): 27 s on 8 vCPUs (AMD EPYC).", "r²SCAN+rVV10 single point of a molecule in our DFT code, with a search for lower electronic states (4 atoms): 20 s on 8 vCPUs (AMD EPYC).", "r²SCAN+rVV10 search for saddles and their ends in our DFT code, with the learned potential PET-MAD choosing the steps, 2 runs (148 atoms): 7,552 to 8,626 s each on 16 vCPUs (AMD EPYC).", "rev-vdW-DF2 single point of a molecule in our DFT code, with a search for lower electronic states (4 atoms): 22 s on 8 vCPUs (AMD EPYC).", "RPBE single point of a molecule in our DFT code, with a search for lower electronic states (4 atoms): 11 s on 8 vCPUs (AMD EPYC).", "HSE06-D3(BJ) single point of a molecule in our DFT code, with a search for lower electronic states (4 atoms): 25 s on 8 vCPUs (AMD EPYC).", "rev-vdW-DF2 single point in our DFT code, with a search for lower electronic states, 2 runs (144 to 148 atoms): 159 to 275 s each on 16 vCPUs (AMD EPYC, Intel Xeon).", "RPBE single point in our DFT code, with a search for lower electronic states, 2 runs (144 to 148 atoms): 130 to 251 s each on 16 vCPUs (AMD EPYC, Intel Xeon).", "HSE06-D3(BJ) single point in our DFT code, with a search for lower electronic states (144 atoms): 44 s on one H200.", "rev-vdW-DF2 single points on 3 structures in our DFT code, with a search for lower electronic states (148 atoms): 1,429 s on 16 vCPUs (Intel Xeon Platinum 8488C).", "RPBE single points on 3 structures in our DFT code, with a search for lower electronic states (148 atoms): 759 s on 16 vCPUs (Intel Xeon 6975P-C).", "HSE06-D3(BJ) single points on 3 structures in our DFT code, with a search for lower electronic states (148 atoms): 116 s on one H100.", "r²SCAN+rVV10 force constants by finite differences in our DFT code, 6 runs (144 to 148 atoms): 1,836 to 7,186 s each on 16 vCPUs (AMD EPYC, Intel Xeon, Intel Xeon 6975P-C).", "r²SCAN+rVV10 force constants by finite differences in our DFT code (4 atoms): 93 s on 8 vCPUs (AMD EPYC).", "rev-vdW-DF2 single points on 2 structures in our DFT code, with a search for lower electronic states (148 atoms): 419 s on 16 vCPUs (AMD EPYC).", "RPBE single points on 2 structures in our DFT code, with a search for lower electronic states (148 atoms): 444 s on 16 vCPUs (Intel Xeon).", "HSE06-D3(BJ) single points on 2 structures in our DFT code, with a search for lower electronic states (148 atoms): 75 s on one H100.", "search for the lowest product with the learned potential PET-MAD and D3(BJ) (148 atoms): 370 s on 16 vCPUs (AMD EPYC).", "HSE06-D3(BJ) single point in our DFT code, with a search for lower electronic states (148 atoms): 41 s on one H100."]}